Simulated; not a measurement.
{"formula": "CaPtZnGa2", "space_group": "Imm2", "property": "Bader charges", "method": {"name": "r²SCAN, with Bader's analysis of the density", "program": "our DFT code", "known_error": "In our tests on over 100 crystals, our DFT code's and VASP's mean charges of an element differed by 0.01 e in the median, and by about 0.3 e at most, in perchlorates, where our DFT code's match a calculation with all the electrons."}, "notes": ["Sites are numbered by element in the order of the structure's list, and are given only where an element's atoms differ by 0.05 e or more.", "A Bader charge is not an oxidation state: in a salt it's usually smaller, and in an alloy it also counts how the atoms share the space.", "Our own script averages the atoms' charges, and gives any maximum of the density on a bond between two like atoms of a non-metal or metalloid to those atoms.", "Electrons between the atoms, as in an electride, count as an atom's unless the density has a maximum there.", "The values leave out spin–orbit coupling."], "structure": {"cell": {"a": 4.206, "b": 4.161, "c": 10.877}, "sites": [["Ca", "2a", 0, 0, 0], ["Pt", "2a", 0, 0, 0.3883], ["Zn", "2b", 0, 0.5, 0.7542], ["Ga", "2a", 0, 0, 0.6134], ["Ga", "2b", 0, 0.5, 0.2562]], "relaxed_in": "r²SCAN", "starting_structure": "a calculated one from the Alexandria database"}, "values": {"mean_charges_e": {"Ca": 1.44, "Pt": -1.44, "Zn": 0.15, "Ga": -0.07}, "charges_of_unlike_sites_e": {"Ga1": -0.31, "Ga2": 0.16}, "mean_basin_volumes_Å3": {"Ca": 14.0, "Pt": 27.3, "Zn": 15.9, "Ga": 19.0}}, "ground_state": {"method": "r²SCAN", "program": "our DFT code", "energy_above_hull_meV_per_atom": 44, "magnetic_order": "none"}, "run_times": {"this_property": ["Our DFT code, r²SCAN single point with Bader charges (5 atoms, 864 k-points): 28 s on 4 vCPUs (AMD EPYC)."]}}